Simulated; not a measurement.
{"formula": "LaNi2Al2", "space_group": "Fddd", "property": "relaxed structure and formation energy", "method": {"name": "r²SCAN", "program": "dft", "known_error": "On alloys and other crystals with few anions or none in our tests, it missed measured formation enthalpies by 0.05 eV per atom and volumes by 1.5% on average. Its competing phases and elements may have used any of our builds. Put on one zero, their energies agreed within 0.13 meV per atom in nine of ten, but about one magnetic run in fifty ended in another state."}, "notes": ["A learned potential took the relaxation's first steps, and DFT finished it. No distortion of lower symmetry was looked for, except any that an order of spins or orbitals brings, so the crystal may be unstable against one.", "The hull is built from a list of measured and predicted phases of these elements, in the same method. Most of those were relaxed by a learned potential and then loosely by DFT, which in a few left the potential's cell as it was.", "In our tests the cohesive energies of 22 transition metals missed by 0.4 eV per atom on average, and a compound carries its elements' errors in proportion.", "The states at the Fermi level are averaged over about 0.1 eV.", "The formation energy is relative to double hcp La, ferromagnetic fcc Ni and fcc Al."], "structure": {"origin_choice": 2, "cell": {"a": 5.222, "b": 10.713, "c": 12.853}, "sites": [["La", "8a", 0.125, 0.125, 0.125], ["Ni", "16g", 0.125, 0.125, 0.5227], ["Al", "16f", 0.125, 0.4345, 0.125]], "relaxed_in": "r²SCAN", "before_relaxation": {"source": "a calculated one from the Alexandria database", "space_group": "Fddd", "origin_choice": 2, "cell": {"a": 5.232, "b": 10.771, "c": 12.929}, "sites": [["La", "8a", 0.125, 0.125, 0.125], ["Ni", "16g", 0.125, 0.125, 0.5232], ["Al", "16f", 0.125, 0.4335, 0.125]]}}, "values": {"formation_energy_eV_per_atom": -0.516, "energy_above_hull_meV_per_atom": 76, "cohesive_energy_eV_per_atom": 4.6, "band_gap_eV": 0.0, "states_at_fermi_level_per_eV_per_atom": 0.63, "unenhanced_sommerfeld_coefficient_mJ_per_K2_per_mol_of_atoms": 1.49, "density_g_per_cm3": 5.73, "volume_Å3_per_atom": 17.98, "magnetic_order": "none", "dimensions_of_bonding": 3, "is_polar": false, "nearest_neighbours_Å": {"Ni–Al": 2.39, "La–Ni": 2.92}, "neighbours": {"La": "8 Ni (4 at 2.92 and 4 at 3.53 Å) and 10 Al (4 at 3.31, 2 at 3.32 and 4 at 3.53 Å)", "Ni": "4 Al (2 at 2.39 and 2 at 2.43 Å), 1 Ni at 2.63 Å and 4 La (2 at 2.92 and 2 at 3.53 Å) [2 more Ni at 3.04 Å]", "Al": "4 Ni (2 at 2.39 and 2 at 2.43 Å), 2 Al at 2.91 Å and 5 La (2 at 3.31, 1 at 3.32 and 2 at 3.53 Å)"}, "lowest_mixture_of_other_formulas": [{"formula": "LaNi2Al3", "space_group": "Cmcm", "share_of_atoms": 0.6, "formation_energy_eV_per_atom": -0.654, "structure_is_from": "the Materials Project"}, {"formula": "LaNi2Al", "space_group": "R-3m", "share_of_atoms": 0.4, "formation_energy_eV_per_atom": -0.5, "structure_is_from": "Alexandria"}], "energy_above_that_mixture_meV_per_atom": 76}, "notes_on_the_results": {"notes": ["Another structure of this formula, one built by analogy with a form of LaPd₂Al₂, in space group P4/nmm, lies 1 meV per atom above the crystal, which counts as a tie, and its volume is about 2% smaller.", "No lower state came from starting with parallel or opposed spins."]}, "run_times": {"relaxation_and_ground_state": ["The learned potential PET-OMat, first guess at the structure, which DFT may not use (10 atoms): 9 s on 4 vCPUs (AMD EPYC).", "r²SCAN single point, 9 runs (10 atoms): from 12 s (256 k-points, light settings) to 50 s (240 k-points, spin-polarised, light settings) on 4 vCPUs, summing to 4.1 min.", "r²SCAN single point, 3 runs (spin-polarised, light settings): from 14 s (20 atoms, 128 k-points) to 29 s (10 atoms, 240 k-points) on 16 vCPUs, summing to 62 s.", "r²SCAN relaxation (10 atoms, 240 k-points, 5 steps): 11 s on 16 vCPUs (AMD EPYC).", "r²SCAN single point with band energies (10 atoms, 256 k-points, bands at 218 k-points): 6 s on 16 vCPUs (AMD EPYC).", "Together these used 38 vCPU-minutes."]}}